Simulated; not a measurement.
{"formula": "HfRu", "space_group": "Pm-3m", "property": "relaxed structure and ground state", "method": {"name": "r²SCAN", "program": "ABINIT 10.8.3", "in_general": "The crystal is relaxed with density functional theory in ABINIT, a plane-wave PAW code, using r²SCAN, a meta-GGA functional, with spin. DFT starts from a learned potential's guess (PET-MAD or PET-OMat) where that lies near the starting structure, and from the starting structure too where the guess goes far. A few collinear magnetic orders are tried wherever a moment survives, and the relaxation keeps the starting symmetry unless such an order lowers it. All this is at 0 K, for perfectly ordered crystals, without zero-point energy, spin–orbit coupling, a Hubbard U or long-range dispersion forces. ABINIT's PAW files are the JTH set, which was made with PBE."}, "structure": {"cell": {"a": 3.229}, "sites": [["Hf", "1a", 0, 0, 0], ["Ru", "1b", 0.5, 0.5, 0.5]], "relaxed_in": "r²SCAN", "starting_structure": "a measured one from the Crystallography Open Database", "before_relaxation": {"space_group": "Pm-3m", "cell": {"a": 3.233}, "sites": [["Hf", "1a", 0, 0, 0], ["Ru", "1b", 0.5, 0.5, 0.5]]}}, "values": {"volume_Å3_per_atom": 16.83, "density_g_per_cm3": 13.79, "formation_energy_eV_per_atom": -0.893, "band_gap_eV": 0.0, "magnetic_order": "none"}, "measured": ["Measured at an unlisted temperature: a = 3.233 Å (Moscow university chemistry bulletin 27, 96, 1972; COD 1538250). The relaxed volume is 0.4% smaller."], "notes_on_the_results": {"notes": ["Relaxed HfRu: space group Pm-3m, 2 atoms in the primitive cell, 16.83 Å³ per atom, 13.79 g/cm³", "Neighbours: Hf has 8 Ru at 2.80 Å and 6 Hf at 3.23 Å. Ru has 8 Hf at 2.80 Å and 6 Ru at 3.23 Å.", "Formation energy: −0.893 eV per atom, from hcp Hf (space group P6_3/mmc) and hcp Ru (space group P6_3/mmc).", "Magnetism: no moments. No lower state came from starting with parallel spins. The first, coarse run had moments, which died in the relaxation.", "Band gap (r²SCAN): none, so it is a metal. Its electrons could fill whole bands, but these overlap the next by at least 1.73 eV. The density of states at the Fermi level, averaged over about 0.1 eV, is 0.17 per eV per atom."]}, "run_times": {"this_calculation": ["ABINIT, r²SCAN single point, 3 runs (2 atoms, light settings): from 29 s (1,372 k-points) to 90 s (1,372 k-points, spin-polarised) on 16 vCPUs (AMD EPYC), summing to 2.9 min.", "The learned potential PET-OMat, finite-difference Hessian to precondition DFT's relaxation, 3 runs (2 atoms): 10 to 11 s each on 4 vCPUs (Intel Xeon), summing to 32 s.", "ABINIT, r²SCAN relaxation, 3 runs (2 atoms, 2 steps): from 64 s (3,456 k-points) to 3.6 min (1,372 k-points, spin-polarised) on 16 vCPUs (AMD EPYC), summing to 8.1 min.", "ABINIT, r²SCAN single point with band energies (2 atoms, 1,372 k-points, bands at 140 k-points): 56 s on 16 vCPUs (AMD EPYC).", "Together these used 3.2 vCPU-hours."]}}